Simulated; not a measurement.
{"formula": "CrCoAs", "space_group": "P-62m", "property": "electric field gradients and quadrupole couplings", "method": {"name": "r²SCAN", "program": "dft", "known_error": "In our tests on 74 crystals, none a known magnet or with a U, 83 quadrupole couplings lay typically 10% from the measured ones, but small ones can be far off, and in four salts with nearly degenerate d orbitals Fe's Mössbauer splittings were mostly 1.6 to 3 times too large."}, "notes": ["The gradients are for atoms at rest. Vzz is the tensor's principal value of largest size. A coupling is the size of eQVzz/h, for the isotope's tabulated quadrupole moment Q (Stone, IAEA, INDC(NDS)-0833, 2021). A site's number counts its element's sites in the structure's order.", "The gradients are those of the magnetic state, whose order, uneven filling of the orbitals or slight distortion can give a site a gradient or an asymmetry that the structure's symmetry forbids. Where it makes a site's atoms differ, the largest is given. An NQR line leaves out the hyperfine field of that order, which would split it.", "The remaining notes are on the crystal's structure and ground state.", "r²SCAN puts the magnetic metals Cr, Fe and Co too low in energy beside many of their compounds, so one that has been made can seem unstable, most of all where that element is among its competing phases.", "r²SCAN can give a metal moments that are too large, or that the real one lacks, and can choose the wrong order.", "r²SCAN's large moments on Cr made several metals' volumes over 5% too large in our tests."], "caution": "Some of these results are doubtful; see the notes after them.", "values": {"sites": {"Cr": {"Vzz_1e21_V_per_m2": -1.27, "asymmetry": 0.47, "isotope": "53Cr", "quadrupole_coupling_size_MHz": 4.6, "highest_NQR_line_MHz": 2.38}, "Co": {"Vzz_1e21_V_per_m2": -1.61, "asymmetry": 0.46, "isotope": "59Co", "quadrupole_coupling_size_MHz": 16.3, "highest_NQR_line_MHz": 3.42}, "As1": {"Vzz_1e21_V_per_m2": -2.22, "asymmetry": 0.0, "Vzz_axis": "along c", "isotope": "75As", "quadrupole_coupling_size_MHz": 16.7, "highest_NQR_line_MHz": 8.34}, "As2": {"Vzz_1e21_V_per_m2": -3.08, "asymmetry": 0.0, "Vzz_axis": "along c", "isotope": "75As", "quadrupole_coupling_size_MHz": 23.2, "highest_NQR_line_MHz": 11.6}}}, "structure": {"cell": {"a": 6.285, "c": 3.498}, "sites": [["Cr", "3f", 0.402, 0, 0], ["Co", "3g", 0.751, 0, 0.5], ["As", "1a", 0, 0, 0], ["As", "2d", "1/3", "2/3", 0.5]], "relaxed_in": "r²SCAN", "starting_structure": "a calculated one from the Materials Project"}, "ground_state": {"method": "r²SCAN", "program": "dft", "energy_above_hull_meV_per_atom": 47, "magnetic_order": "ferromagnetic"}, "notes_on_the_results": {"notes": ["By Löwdin's projections, As1's p orbital along the axis of Vzz holds 1.28 electrons, and the two across it 1.30 each on average; As2's p orbital along the axis of Vzz holds 1.34 electrons, and the two across it 1.32 each on average. These counts move charge from anions to cations, so they compare only between sites with like neighbours, and to about 0.03 electron. In our tests an imbalance of under 0.2 electron followed the gradient poorly.", "At Cr and Co, a coarser mesh of k-points may change the gradient by up to a quarter, or by 0.04 × 10²¹ V/m² where it is small.", "The remaining notes are on the crystal's structure and ground state.", "Another structure of this formula, one built by analogy with a form of MnCoAs, in space group Pnma, lies 12 meV per atom below the crystal."]}, "run_times": {"this_property": ["r²SCAN single point with electric field gradients, 2 runs (9 atoms, spin-polarised): 69 s (1,800 k-points) and 2.3 min (3,887 k-points) on 16 vCPUs (Intel Xeon).", "r²SCAN single point (9 atoms, 1,024 k-points, spin-polarised): 2.5 min on 4 vCPUs (AMD EPYC).", "Together these used 65 vCPU-minutes."]}}